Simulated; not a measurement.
{"formula": "Sr2IrAgN", "space_group": "P4/mmm", "property": "relaxed structure and formation energy", "method": {"name": "r²SCAN", "program": "dft", "known_error": "On compounds other than oxides and halides in our tests, it missed measured formation enthalpies by 0.06 eV per atom and volumes by 1.6% on average. Its competing phases and elements may have used one too. Put on one zero, their energies agreed within 0.13 meV per atom in nine of ten, but about one magnetic run in fifty ended in another state."}, "notes": ["A learned potential took the relaxation's first steps, and DFT finished it. No distortion of lower symmetry was looked for, except any that an order of spins or orbitals brings, so the crystal may be unstable against one.", "The values with spin–orbit coupling rest on a further run, with no atom moved. All the others leave it out.", "The hull is built from a list of measured and predicted phases of these elements, in the same method. Most of those were relaxed by a learned potential and then loosely by DFT, which in a few left the potential's cell as it was.", "In our tests the cohesive energies of 22 transition metals missed by 0.4 eV per atom on average, and a compound carries its elements' errors in proportion.", "The states at the Fermi level are averaged over about 0.1 eV.", "The formation energy is relative to fcc Sr (ferromagnetic in r²SCAN, unlike the real metal; the moments lower that metal by about 8 meV per Sr atom), fcc Ir, fcc Ag and N₂ molecules.", "Our list of phases has no other structure of this formula, so none was compared."], "values": {"formation_energy_eV_per_atom": -0.585, "energy_above_hull_meV_per_atom": 0, "cohesive_energy_eV_per_atom": 4.26, "band_gap_eV": 0.0, "states_at_fermi_level_per_eV_per_atom": 0.37, "unenhanced_sommerfeld_coefficient_mJ_per_K2_per_mol_of_atoms": 0.88, "density_g_per_cm3": 7.28, "volume_Å3_per_atom": 22.32, "magnetic_order": "none", "formation_energy_with_spin_orbit_eV_per_atom": -0.58, "band_gap_with_spin_orbit_eV": 0.0, "states_at_fermi_level_with_spin_orbit_per_eV_per_atom": 0.38, "dimensions_of_bonding": 3, "is_polar": false, "nearest_neighbours_Å": {"Ir–N": 1.89, "Sr–N": 2.72, "Sr–Ag": 3.31}, "neighbours": {"Sr": "2 N at 2.72 Å (180° apart), 4 Ir at 3.31 Å and 4 Ag at 3.31 Å", "Ir": "2 N at 1.89 Å (180° apart) and 8 Sr at 3.31 Å", "Ag": "8 Sr at 3.31 Å and 2 Ag at 3.77 Å", "N": "2 Ir at 1.89 Å (180° apart) and 4 Sr at 2.72 Å [NIr₂Sr₄ octahedron]"}, "shortest_distances_of_other_pairs_Å": {"Sr–Sr": 3.77, "Ir–Ir": 3.77, "Ir–Ag": 3.85}, "lowest_mixture_of_other_formulas": [{"formula": "SrIrN", "space_group": "P4_2/mmc", "share_of_atoms": 0.45, "formation_energy_eV_per_atom": -0.721, "structure_is_from": "OQMD"}, {"formula": "SrAg2", "space_group": "Imma", "share_of_atoms": 0.3, "formation_energy_eV_per_atom": -0.287, "structure_is_from": "the Materials Project"}, {"formula": "Sr2N", "space_group": "R-3m", "share_of_atoms": 0.15, "formation_energy_eV_per_atom": -0.683, "structure_is_from": "the Materials Project"}, {"formula": "SrIr", "space_group": "P6_3/mmc", "share_of_atoms": 0.1, "formation_energy_eV_per_atom": -0.361, "structure_is_by_analogy": true}], "energy_above_that_mixture_meV_per_atom": -36}, "structure": {"cell": {"a": 5.441, "c": 3.77}, "sites": [["Sr", "2e", 0, 0.5, 0.5], ["Ir", "1a", 0, 0, 0], ["Ag", "1c", 0.5, 0.5, 0], ["N", "1b", 0, 0, 0.5]], "relaxed_in": "r²SCAN", "before_relaxation": {"source": "a calculated one from the Open Quantum Materials Database", "space_group": "P4/mmm", "cell": {"a": 5.47, "c": 3.796}, "sites": [["Sr", "2e", 0, 0.5, 0.5], ["Ir", "1a", 0, 0, 0], ["Ag", "1c", 0.5, 0.5, 0], ["N", "1b", 0, 0, 0.5]]}}, "notes_on_the_results": {"notes": ["The relaxed crystal is itself among the listed phases, one from Alexandria.", "No lower state came from starting with parallel spins."]}, "run_times": {"relaxation_and_ground_state": ["The learned potential PET-MAD, first guess at the structure, which DFT may not use (5 atoms): 11 s on 4 vCPUs (AMD EPYC).", "r²SCAN single point, 5 runs (5 atoms): from 7 s (300 k-points, light settings) to 14 s (784 k-points) on 4 vCPUs (AMD EPYC), summing to 49 s.", "r²SCAN relaxation, 2 runs (5 atoms, 5 steps): 12 s (320 k-points) and 18 s (784 k-points) on 4 vCPUs (AMD EPYC).", "r²SCAN single point with band energies (5 atoms, 384 k-points, bands at 198 k-points): 14 s on 4 vCPUs (AMD EPYC).", "r²SCAN single point with density of states (5 atoms, 250 k-points, 2,000-point k-mesh for the density of states): 16 s on 4 vCPUs (AMD EPYC).", "r²SCAN+SOC single point with density of states (5 atoms, 250 k-points, 2,000-point k-mesh for the density of states): 16 s on 16 vCPUs (AMD EPYC).", "Together these used 12 vCPU-minutes."]}}